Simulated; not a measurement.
{"material": "amorphous As₄₀Ge₂₅Se₃₅", "nominal_atomic_percent": {"As": 40.0, "Ge": 25.0, "Se": 35.0}, "how_its_cells_were_made": "A learned potential (a NEP) cooled 6 melts of about 100 atoms (starting temperature 1200 K) at 0.7 K/ps, under 0.3 GPa, and another, PET-MAD, annealed them. VASP, in r²SCAN+rVV10 without spin, then relaxed each glass's atoms and volume at 0 K. The melts were cooled under a load, which was chosen to bring six trial glasses near their measured densities. So fast a quench leaves more disorder than a real glass has, and the composition may really crystallise or unmix.", "cell": "Number 4 of 6. One cell's values scatter about the glass's.", "atoms_in_the_cell": {"As": 40, "Ge": 25, "Se": 35}, "structure": {"method": "A learned potential's quench, last relaxed in r²SCAN+rVV10 by our DFT code.", "cubic_cell_side_angstrom": 14.041, "positions_angstrom": {"As": [[4.9, 4.16, 7.09], [0.32, 11.9, 10.9], [9.54, 9.54, 1.21], [2.95, 7.71, 13.9], [10.4, 0.68, 10.59], [8.06, 8.7, 5.89], [13.78, 5.96, 4.21], [9.98, 7.03, 5.75], [13.9, 8.14, 5.42], [2.55, 12.44, 11.84], [7.68, 6.2, 12.72], [9.34, 3.39, 5.23], [10.35, 13.11, 7.13], [6.56, 3.7, 2.2], [6.89, 7.63, 0.54], [8.09, 0.94, 9.82], [1.66, 7.25, 1.94], [6.02, 9.53, 13.3], [13.37, 0.85, 4.34], [4.88, 8.71, 2.94], [4.8, 1.97, 1.74], [3.19, 3.96, 4.27], [2.56, 3.52, 6.63], [4.72, 6.83, 1.36], [5.08, 10.6, 1.29], [3.58, 2.07, 9.76], [1.95, 1.84, 13.5], [8.06, 13.87, 7.6], [1.33, 3.12, 2.81], [2.47, 9.4, 2.93], [12.36, 7.92, 7.41], [5.5, 3.5, 10.52], [2.98, 3.49, 1.0], [1.23, 13.93, 0.75], [11.02, 12.67, 9.46], [4.25, 1.72, 4.13], [2.79, 10.1, 0.56], [1.48, 0.66, 3.1], [12.0, 4.58, 9.65], [5.25, 11.22, 6.38]], "Ge": [[3.75, 11.58, 9.9], [3.41, 0.72, 11.82], [8.17, 1.97, 1.47], [11.41, 2.23, 8.92], [7.69, 0.09, 4.5], [10.51, 8.16, 13.44], [1.43, 5.52, 7.5], [3.91, 12.81, 7.76], [7.17, 11.6, 7.89], [12.98, 5.54, 7.57], [13.39, 13.32, 9.14], [4.51, 5.32, 9.22], [13.44, 8.07, 1.41], [11.36, 11.16, 1.36], [6.76, 4.18, 13.79], [13.02, 3.96, 1.17], [9.01, 5.84, 7.73], [0.29, 3.28, 12.07], [7.01, 13.34, 11.32], [0.36, 12.72, 6.98], [0.93, 10.04, 9.39], [6.89, 7.02, 7.33], [12.88, 0.27, 0.39], [11.69, 0.54, 2.53], [8.32, 10.4, 13.27]], "Se": [[12.13, 12.27, 13.44], [5.39, 14.03, 12.92], [12.31, 2.17, 13.1], [1.24, 10.55, 7.09], [6.56, 2.32, 4.82], [5.73, 12.52, 4.47], [13.76, 1.6, 9.4], [13.4, 8.31, 9.65], [13.09, 10.08, 2.62], [2.23, 5.76, 9.76], [3.11, 9.29, 9.95], [8.66, 3.53, 7.6], [9.47, 9.15, 11.55], [12.85, 8.41, 13.18], [5.31, 6.13, 5.78], [7.35, 13.89, 2.0], [8.75, 12.68, 12.79], [8.9, 9.94, 7.81], [10.31, 2.51, 2.44], [11.23, 1.23, 6.69], [2.26, 0.09, 6.74], [13.21, 12.57, 4.96], [2.03, 7.38, 6.12], [10.12, 6.03, 9.85], [12.2, 4.53, 5.52], [9.91, 5.87, 13.63], [12.07, 6.34, 2.45], [5.17, 0.69, 8.54], [8.66, 5.48, 4.33], [6.23, 11.27, 10.2], [5.83, 7.3, 9.46], [0.25, 5.2, 13.61], [10.46, 12.63, 2.99], [4.62, 4.25, 12.6], [8.3, 2.45, 13.16]]}}, "density": {"method": "The volume that VASP's r²SCAN+rVV10 gave after the learned potential's quench.", "known_error": "It was about 4% under the measured density in 32 chalcogenide glasses and films.", "g_per_cm3": 4.55}, "thermal_conductivity": {"method": "Calculated by the harmonic theory of Allen and Feldman, in r²SCAN+rVV10 without spin, by our plane-wave PAW DFT code. That relaxed the cell's atoms again at its volume, to 0.003 eV/Å, and found its force constants by perturbation theory, at 300 eV and Γ. They were interpolated to 4×4×4 wavevectors. The long-ranged forces of the Born charges are left out in this cell, and the levels there are smeared by 0.05 eV. A mode's diffusivity sums its couplings to the others by the heat flux, and we gave that sum's delta function a Gaussian's standard deviation of 0.45 meV, which is four spacings of the lower half of the modes. The modes have Bose–Einstein statistics, and the structure is frozen at every temperature. Anharmonicity, the long free paths of sound waves, any electrons' heat and a film's interfaces are left out.", "known_error": "It usually reads low, and it failed its check on changes. For about 35 chalcogenide glasses and films at room temperature, it gave a median of about 0.75 of the measured value, and 0.6 to 1.15 for eight in ten. Most bulk selenides read about 0.7, as did Ge₂Sb₂Te₅, the best-measured film, while one laboratory's films and two Te-rich glasses mostly read high. It followed the changes among bulk Ge–Ga–Se glasses, but among like tellurides it did worse than assuming none. Other temperatures are unchecked, and many such glasses soften or crystallise below 600 K.", "at_300_k_w_per_m_k": 0.168, "along_x_y_and_z_at_300_k_w_per_m_k": [0.218, 0.157, 0.13], "by_temperature_w_per_m_k": {"100 K": 0.15, "150 K": 0.161, "200 K": 0.165, "250 K": 0.167, "300 K": 0.168, "400 K": 0.17, "500 K": 0.17, "600 K": 0.171}, "notes_on_the_results": {"cautions": ["Its response to a field was very uneven, or off by over 10% by the program's estimate, so it was run again without the field."]}}, "run_times": ["r²SCAN+rVV10 relaxation, perturbation theory with a field and Allen–Feldman sums in our DFT code (100 atoms): 1,029 s on 16 vCPUs (AMD EPYC).", "r²SCAN+rVV10 relaxation, perturbation theory and Allen–Feldman sums in our DFT code (100 atoms): 876 s on 16 vCPUs (AMD EPYC)."]}